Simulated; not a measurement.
{"formula": "Rb3Bi2SbTe6", "space_group": "C2/m", "property": "refractive index and optical absorption", "method": {"name": "r²SCAN+rVV10 by independent particles, moved to HSE06's gap, without excitons, local fields, phonons or spin–orbit coupling", "program": "dft", "known_error": "In our tests on 54 crystals with direct gaps over 1.2 eV, it missed the refractive index measured below the gap by 3% on average, while Abbe numbers were about a quarter too high, and absorption near the edge was often only half the measured."}, "notes": ["If p, d or f levels of Bi, Sb and Te form a band edge, spin–orbit coupling mixes them, which can brighten a weak or forbidden transition, though not one that parity forbids.", "The onsets share the error of HSE06's gap. In our tests on 56 compounds of Tl, Pb or Bi, HSE06 without spin–orbit coupling missed the measured gap by 0.5 eV on average, and was usually too wide.", "Coordinates of k are in the reciprocal axes of the conventional cell.", "The remaining notes are on the crystal's structure and ground state.", "The ground state's two gaps alone don't show whether spin–orbit coupling has inverted the bands.", "Without spin–orbit coupling, the gap in r²SCAN+rVV10 of a compound of Pb, Bi or Po can be far wider than the real one, as it is in PbTe and Bi₂Te₃.", "With spin–orbit coupling a gap in r²SCAN+rVV10 is usually too narrow, unless the bands are inverted, so it needn't be nearer the real one than the gap without."], "caution": "Some of these results are doubtful; see the notes after them.", "values": {"refractive_index_at_long_wavelengths": 3.36, "electronic_permittivity": 11.3, "refractive_index_at_589_nm": 4.75, "refractive_index_at_589_nm_by_polarisation": {"perpendicular to the ab plane": 3.68, "along b": 5.2, "along a": 5.21}, "birefringence_at_long_wavelengths": 0.456, "birefringence_at_589_nm": 1.529, "abbe_number": null, "onset_of_direct_absorption_at_1_per_μm_eV": 1.82, "onset_above_band_gap_eV": 0.45, "onset_of_direct_absorption_at_10_per_μm_eV": 2.03, "direct_absorption_at_589_nm_per_μm": 13, "efficiency_of_an_ideal_solar_cell_0.5_μm_thick_by_direct_absorption_percent": 19.7}, "structure": {"cell": {"a": 7.844, "b": 13.586, "c": 8.902, "beta": 107.08}, "sites": [["Rb", "2a", 0, 0, 0], ["Rb", "4g", 0, 0.3314, 0], ["Bi", "4h", 0, 0.1664, 0.5], ["Sb", "2d", 0, 0.5, 0.5], ["Te", "4i", 0.2407, 0, 0.7046], ["Te", "8j", 0.2317, 0.3361, 0.7037]], "relaxed_in": "r²SCAN+rVV10", "starting_structure": "a calculated one from the Alexandria database"}, "ground_state": {"method": "r²SCAN+rVV10", "program": "dft", "energy_above_hull_meV_per_atom": 1, "magnetic_order": "none"}, "notes_on_the_results": {"notes": ["Every transition is moved up by 0.23 eV, which makes the least direct gap 1.52 eV, as in HSE06. The band gap in HSE06 is 1.37 eV, and without phonons nothing is absorbed between the two.", "The transition across r²SCAN+rVV10's least direct gap, at the zone-boundary point k = (0, 0, 0.5), is weak: its Kane energy 2|p|²/m is 0.12 eV, as a mean over polarisations. The first transition at that point whose mean Kane energy is 1 eV or more lies 0.33 eV higher.", "Direct absorption that is under 1 per μm, but can still matter in a thick piece, begins at the least direct gap of 1.52 eV.", "The polarisations' onsets lie close together: their spread, from where one reaches 1 per μm to where all do, is 0.01 eV.", "Up to 9 eV, the mean ε₂, smoothed by 0.1 eV, has peaks of 21 at 3.3 eV and 2.9 at 7.9 eV.", "Light of 589 nm lies above the direct gap, so the index there is the real part of a complex one, which we haven't tested and which can change fast with the wavelength. The mean index rises by 0.0463 from 656 to 486 nm, for an Abbe number of 81.2, which doesn't count, since the crystal absorbs at or near those wavelengths.", "Sunlight (AM1.5G) offers 34.0 mA/cm² above the band gap of 1.37 eV, of which a film 500 nm thick on a mirror, with no reflection at its front, absorbs 20.2 by direct transitions. With only the radiative loss of a perfect absorber with that gap, a film's efficiency would be 19.7%.", "Spin–orbit coupling, which is left out, narrows the least direct gap by 0.55 eV, and may move the onsets by as much. A solar cell's efficiency could be far from this one."]}, "run_times": {"this_property": ["HSE06 single point with band energies (12 atoms, 36 k-points, bands at 5 k-points): 31 s on 32 vCPUs (Intel Xeon).", "r²SCAN+rVV10 single point with independent-particle optics (12 atoms, 36 k-points, 161 bands, k·p interpolation between the k-points): 3.4 min on 4 vCPUs (Intel Xeon).", "r²SCAN+rVV10 single point with independent-particle optics (12 atoms, 36 k-points, 1 k-point for the optics, 21 empty bands): 75 s on 4 vCPUs (Intel Xeon).", "Together these used 35 vCPU-minutes."]}}